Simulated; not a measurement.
{"title": "Cl* → Cl(g), at a surface In atom on otherwise H-covered InN(0001)", "sort": "desorption of a radical", "process": "epitaxy on InN from the vapour, or its doping, pretreatment or contamination", "equation": "Cl* → Cl(g)", "surface": "H-covered InN(0001): the face that ends in In. Three top atoms in four bear H, except at the reacting site. The site is two neighbouring top atoms (In and In), of which the first bears Cl and the second H. The step takes place at the first of those two atoms. In the equation, * marks a group on the surface.", "series": [{"series": "desorption of a radical, as the crystal changes (reaction: Cl* → Cl(g); face: (0001); cover of the other sites: H; other atom's group: H)", "what_changes": "the crystal", "here": "InN, at a surface In atom, with one top atom in four uncovered"}, {"series": "desorption of a radical, as the reaction changes (crystal: InN; face: (0001); cover of the other sites: H; other atom's group: H; at a surface In atom, with one top atom in four uncovered)", "what_changes": "the reaction", "here": "Cl* → Cl(g)"}, {"series": "desorption of a radical, as the face changes (reaction: Cl* → Cl(g); crystal: InN; cover of the other sites: H; other atom's group: H)", "what_changes": "the face", "here": "(0001), at a surface In atom, with one top atom in four uncovered"}], "method": {"slab": "The slab has 8 atomic layers, and was built at the bulk's r²SCAN+rVV10 lattice constants. Its lowest two layers are held, as is the underside's ending of H on three dangling bonds in four and BF₃ on the fourth. The top's reconstruction and cover were chosen, and weren't tested against others. For this record DFT relaxed all but the 45 held atoms of the slab's 126 (In₄₈B₃N₄₈H₁₇ClF₉), in a periodic cell of 12.25 by 12.25 Å at 120° (1.30 nm²) that is 27.5 Å high.", "dft": "Plane-wave PAW DFT in our DFT code, with a cutoff of 570 eV (around which the plane waves fade out), a 2×2 mesh of k-points shifted from Γ by 0.5 and 0.5 of a step, Gaussian smearing of 0.02 eV and a dipole correction. Each gas is one molecule in a box, at the same cutoff. Structures were converged on r²SCAN+rVV10's own forces, to 0.03 eV/Å unless a doubt says otherwise, by our optimiser, in which a learned potential only chooses the next point. Each energy is then a single point with a search for lower electronic states, magnetic ones included. The values in HSE06-D3(BJ), rev-vdW-DF2, RPBE and ωB97M-V are such single points on r²SCAN+rVV10's structures, and not those methods' own minima or saddles. RPBE has no dispersion term, so can put a state that dispersion binds, as it does a large adsorbed molecule, far too high.", "search": "Where a state's sites or forms were searched, that was done with the potential PET-MAD (PET-MAD-S 1.6, learned from r²SCAN without spin), with D3(BJ) added. DFT relaxed the lowest few, and its lowest is given, passing over any that were seen to have split or swapped atoms. A lower form may exist."}, "known_errors": ["Too few measurements were found to check this sort of step. Against the measured barrier to methyl's desorption from GaAs(001), whose face and coverage needn't be ours, r²SCAN+rVV10 was 0.37 eV too low (19% of its size). On the same structures the error was 0.26 eV (13%) in HSE06-D3(BJ), 0.36 eV (18%) in rev-vdW-DF2, 0.74 eV (38%) in RPBE.", "On our structures, mostly of non-metals, VASP's single points repeated 133 of r²SCAN+rVV10's barriers to 0.008 eV on average (1% of their mean size), and 159 reaction energies to 0.012 eV (1%). A finer k-mesh moved such values by under 0.01 eV on average (under 1%), and by 0.17 eV at most.", "Energies are electronic ones, extrapolated to no smearing, with no zero-point, thermal or entropy terms and no spin–orbit coupling. They hold for this slab and coverage, and the slab's size wasn't varied for this case."], "values": [{"quantity": "desorption energy", "definition": "The energy that it takes to break the In–Cl bond and carry the radical to the gas, with the surface relaxed before and after. No path between the two was calculated.", "eV": {"r²SCAN+rVV10": 3.76, "HSE06-D3(BJ)": 3.8, "rev-vdW-DF2": 3.56, "RPBE": 3.27}, "agreement": "The slab's 3 methods with dispersion agree on the sign, and span 0.24 eV, or 6% of r²SCAN+rVV10's value. RPBE, without dispersion, has the same sign as r²SCAN+rVV10."}], "notes": ["In HSE06-D3(BJ) the total moment of the state “the surface after” doesn't fit the number of electrons, since levels are partly filled over the k-points. A state with a gap may lie lower in that method."], "states": {"about": "All of these are r²SCAN+rVV10's, unless a key names another method. An atom's number is its place in the cell, and a bonded neighbour is any atom within about 1.3 times the sum of the covalent radii, which at a saddle can be a mere contact. Atoms' moments are Hirshfeld's. A slab's gap and edges are those of the whole thin slab at its k-points, surface states and underside included, so they aren't the material's own. Those points omit Γ, so they can overstate even the slab's gap, and serve only to compare states. The dipole is the whole cell's, and is positive where its positive end is on top.", "each": [{"state": "the surface before", "formula": "In₄₈B₃N₄₈H₁₇ClF₉", "forms_relaxed_by_dft": 2, "bonded_neighbours_Å": {"In6": "N17 2.15, N16 2.17, N20 2.17, Cl126 2.37", "Cl126": "In6 2.37"}, "bader_charges_e": {"In6": 1.57, "Cl126": -0.64}, "gap_eV": {"r²SCAN+rVV10": 1.36, "HSE06-D3(BJ)": 1.98}, "band_edges_from_the_vacuum_eV": {"r²SCAN+rVV10": {"highest_filled": -6.94, "lowest_empty": -5.59}, "HSE06-D3(BJ)": {"highest_filled": -7.39, "lowest_empty": -5.41}}, "dipole_e_Å": 0.54, "positions_Å": "In6 4.07 3.54 17.23; N16 5.14 1.78 16.55; N17 2.01 3.54 16.57; N20 5.15 5.29 16.55; Cl126 4.08 3.55 19.60"}, {"state": "the surface after", "formula": "In₄₈B₃N₄₈H₁₇F₉", "forms_relaxed_by_dft": 2, "bonded_neighbours_Å": {"In6": "N17 2.09, N16 2.11, N20 2.11"}, "bader_charges_e": {"In6": 1.45}, "gap_eV": {"r²SCAN+rVV10": 0.0, "HSE06-D3(BJ)": 0.0}, "dipole_e_Å": 1.08, "positions_Å": "In6 4.06 3.54 16.89; N16 5.15 1.76 16.57; N17 1.99 3.54 16.56; N20 5.15 5.32 16.57"}, {"state": "Cl in the gas", "formula": "Cl", "bonded_neighbours_Å": {"Cl1": "none"}, "bader_charges_e": {"Cl1": 0.0}, "moments_muB": {"molecule": 1.0, "Cl1": 1.0}}]}, "run_times": ["relaxations with the learned potential PET-MAD and D3(BJ), 2 runs (125 to 126 atoms): 34 to 37 s each on 8 vCPUs (AMD EPYC).", "r²SCAN+rVV10 relaxation in our DFT code, with the learned potential PET-MAD choosing the steps, 4 runs (125 to 126 atoms): 81 to 831 s each on 16 vCPUs (AMD EPYC, AMD EPYC 9755, Intel Xeon, Intel Xeon 6975P-C).", "r²SCAN+rVV10 single point in our DFT code, with a search for lower electronic states, 4 runs (125 to 126 atoms): 241 to 698 s each on 16 vCPUs (AMD EPYC, AMD EPYC 9755, Intel Xeon 6975P-C).", "rev-vdW-DF2 single point in our DFT code, with a search for lower electronic states, 2 runs (125 to 126 atoms): 168 to 716 s each on 16 vCPUs (Intel Xeon, Intel Xeon 6975P-C).", "RPBE single point in our DFT code, with a search for lower electronic states, 2 runs (125 to 126 atoms): 144 to 221 s each on 16 vCPUs (AMD EPYC, Intel Xeon 6975P-C).", "HSE06-D3(BJ) single point in our DFT code, with a search for lower electronic states (126 atoms): 40 s on one H100.", "ωB97M-V single point in our DFT code, with a search for lower electronic states (126 atoms): 78 s on one H100.", "HSE06-D3(BJ) single point in our DFT code, with a search for lower electronic states (125 atoms): 1,562 s on 32 vCPUs (Intel Xeon).", "r²SCAN+rVV10 relaxation of a molecule in our DFT code, with the learned potential PET-MAD choosing the steps (1 atoms): 111 s on 8 vCPUs (AMD EPYC).", "r²SCAN+rVV10 single point of a molecule in our DFT code, with a search for lower electronic states (1 atoms): 141 s on 8 vCPUs (AMD EPYC).", "rev-vdW-DF2 single point of a molecule in our DFT code, with a search for lower electronic states (1 atoms): 153 s on 8 vCPUs (AMD EPYC).", "RPBE single point of a molecule in our DFT code, with a search for lower electronic states (1 atoms): 48 s on 8 vCPUs (AMD EPYC).", "HSE06-D3(BJ) single point of a molecule in our DFT code, with a search for lower electronic states (1 atoms): 50 s on 8 vCPUs (AMD EPYC).", "ωB97M-V single point of a molecule in our DFT code, with a search for lower electronic states (1 atoms): 233 s on 8 vCPUs (AMD EPYC)."]}